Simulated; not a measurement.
{"material": "amorphous Si₇₄Al₁₇Ti₉ oxide", "family": "silicate, aluminate and oxynitride glasses", "design": {"Al": 17, "Mg": 0, "Sr": 0, "La": 0, "Y": 0, "Sc": 0, "Ta": 0, "Ti": 9, "nitrogen": 0}, "nominal_atomic_percent": {"Si": 25.39, "Al": 5.83, "Ti": 3.09, "O": 65.69}, "method": "A learned potential (a NEP fitted to r²SCAN) cooled 16 melts of about 400 atoms from 3904 K at 7 K/ps in LAMMPS. Anions were kept from pairing in the melts, and any percentage of N in the name is of the anions. The densities and neighbours are the potential's, at 300 K, over the 16 that stayed amorphous. The mean coordination counts the anions around a cation, which lie within 2.4 Å of Al, 2.1 Å of Si and 2.55 Å of Ti. The neighbours are counted in the same way. The rest are means over small cells, which the potential quenched faster. r²SCAN in the DFT code relaxed the atoms without spin, in a cell whose volume the potential had set, and HSE06 was run on the result. A gap lies between a cell's highest filled and lowest empty levels at Γ, so tail and defect states count. The formation energy is from the elements' crystals and O₂ and N₂ molecules, with no correction. The quench is many orders of magnitude faster than any real melt's, and the glass has no hydrogen or pores, so a deposited film may be denser or lighter. This composition may crystallise or unmix when it is really melted.", "check_against_measurements": {"summary": "This method's density was compared with 56 measurements on bulk silicate, aluminate and oxynitride glasses, of which 23 were new after the potential's last refit. It was 4% low on average and 11% low at worst, in the only glass with Ta, and a change between two glasses was off by 3.7% (root mean square). Only one glass had Ti, and every one with nitrogen also had Mg, Sr, Sc, Y or La. The number density is the same quantity over the known mean mass, so it has the same errors. No deposited film was compared, and nor was any gap, formation energy or coordination number.", "properties": {"density": {"bar": "met", "least_change_taken_as_resolved": "8%"}, "number density": {"bar": "met", "least_change_taken_as_resolved": "8%"}}}, "density_g_per_cm3": {"mean": 2.306, "standard_error": 0.009}, "atoms_per_nm3": {"mean": 67.131, "standard_error": 0.266}, "mean_coordination": {"mean": 4.056, "standard_error": 0.005}, "formation_energy_ev_per_atom": {"mean": -2.953, "standard_error": 0.002}, "r2scan_gap_ev": {"mean": 3.507, "standard_error": 0.216}, "hse06_gap_ev": {"mean": 4.848, "standard_error": 0.218}, "each_glass_density_g_per_cm3": [2.265, 2.336, 2.35, 2.305, 2.349, 2.266, 2.31, 2.367, 2.304, 2.278, 2.337, 2.308, 2.328, 2.279, 2.245, 2.275], "neighbours": {"Al": {"O": {"number": 4.08, "distance_angstrom": 1.787}}, "Si": {"O": {"number": 4.0, "distance_angstrom": 1.625}}, "Ti": {"O": {"number": 4.477, "distance_angstrom": 1.901}}}, "small_cells": {"asked": 6, "relaxed": 6, "with_hse06": 6, "whose_relaxation_ended_early": 0, "with_crystalline_order": 0}, "run_times": ["a learned potential's quench at 7 K/ps in LAMMPS, 4 melts to a run, 4 runs (399 to 402 atoms): 2,971 to 3,093 s each on 4 vCPUs (AMD EPYC).", "a learned potential's quench of 6 small cells in LAMMPS (79 atoms): 183 s on 4 vCPUs (AMD EPYC).", "r²SCAN relaxation, 6 runs (79 to 81 atoms): 36 to 83 s each on 16 vCPUs (Intel Xeon).", "r²SCAN single point, 6 runs (79 to 81 atoms): 12 to 23 s each on 16 vCPUs (Intel Xeon).", "HSE06 single point, 6 runs (79 to 81 atoms): 16 to 39 s each on 16 vCPUs (Intel Xeon)."]}